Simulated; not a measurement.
{"formula": "Rb2USe2Br2", "space_group": "I4/mmm", "property": "Bader charges", "method": {"name": "r²SCAN+rVV10, with Bader's analysis of the density", "program": "our DFT code", "known_error": "In our tests on over 100 crystals, our DFT code's and VASP's mean charges of an element differed by 0.01 e in the median, and by about 0.3 e at most, in perchlorates, where our DFT code's match a calculation with all the electrons."}, "notes": ["A Bader charge is not an oxidation state: in a salt it's usually smaller, and in an alloy it also counts how the atoms share the space.", "Our own script averages the atoms' charges, and gives any maximum of the density on a bond between two like atoms of a non-metal or metalloid to those atoms.", "The values leave out spin–orbit coupling.", "The remaining notes are on the crystal's structure and ground state.", "A partly filled 5f shell has several states in r²SCAN, and a calculation can end in one that is up to 0.1 eV per atom above the lowest, with another gap and another ranking of the magnetic orders.", "The ground state's moments on uranium are the spins alone, without the orbital moments that spin–orbit coupling brings. The real moments on uranium, and their order, may be quite different, or they may vanish.", "r²SCAN puts the filled 5f levels of uranium too high and the empty ones too low, so the real gap may be much wider than r²SCAN's.", "With spin–orbit coupling a gap in r²SCAN+rVV10 is usually too narrow, so it needn't be nearer the real one than the gap without.", "r²SCAN+rVV10 can choose the wrong magnetic order, or give one to a crystal that really has none."], "caution": "The crystal's structure or ground state is in some doubt; see the notes after the results.", "structure": {"cell": {"a": 5.506, "c": 17.242}, "sites": [["Rb", "4e", 0, 0, 0.3648], ["U", "2a", 0, 0, 0], ["Se", "4c", 0, 0.5, 0], ["Br", "4e", 0, 0, 0.1681]], "relaxed_in": "r²SCAN+rVV10", "starting_structure": "a calculated one from the Alexandria database"}, "values": {"mean_charges_e": {"Rb": 0.85, "U": 2.04, "Se": -1.11, "Br": -0.76}, "mean_basin_volumes_Å3": {"Rb": 30.3, "U": 20.4, "Se": 37.3, "Br": 46.6}}, "ground_state": {"method": "r²SCAN+rVV10", "program": "our DFT code", "energy_above_hull_meV_per_atom": 66, "magnetic_order": "antiferromagnetic"}, "notes_on_the_results": {"notes": ["The basins leave out 5% of the cell, where the density is under 0.001 electrons per bohr³.", "The remaining notes are on the crystal's structure and ground state.", "In its magnetic order, a distortion strains the crystal by up to 0.4% and shifts atoms by up to 0.03 Å, which is averaged out in the structure that is given."]}, "run_times": {"this_property": ["Our DFT code, r²SCAN+rVV10 single point with Bader charges (14 atoms, 80 k-points, spin-polarised): 5.9 min on 16 vCPUs (Intel Xeon)."]}}